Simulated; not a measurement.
{"molecule": "GaH2(AsH3)", "what": "The cross section and rate for the ionisation of (arsine)dihydridogallium by electrons, with its polarisability, in the gas", "formula": "H5AsGa", "ligands": {"AsH3": "arsine"}, "about": "Each species is calculated as one molecule in vacuum, in its lowest form found. Molecules are chosen to fill series, and some have never been made.", "series": ["The ions of MH2(AsH3), in the gas", "The ions of Ga(AsH3)X2, in the gas", "The ions of GaH2L (L neutral), in the gas", "The ions of GaHₙ(AsH3), in the gas"], "method": {"structure": "The lowest form found of the neutral, a doublet, from starts that the learned potential OrbMol-v2 proposed. It was relaxed in ωB97X-D3(BJ), in PySCF.", "cross_section": "The binary-encounter-Bethe (BEB) model of Kim and Rudd (Phys. Rev. A 50, 3954), a formula with no fitted constant, on the binding and kinetic energies of Hartree–Fock orbitals from PySCF 2.15.1. Those are in def2-TZVP. The level with the largest share (99%) of the orbital that ωB97X-D3(BJ)'s ion lacks is moved to ωB97M-V's vertical ionisation energy, as is any that lies above that, and the others keep Hartree–Fock's energies, which are often too deep. The rates depend strongly on those levels, so they're rougher than the peak. It's the total over all the ions that a collision gives, but leaves out excitation followed by autoionisation. Orbitals of like energies are listed together. Atoms beyond Ne have that basis uncontracted, and SBKJC core potentials, after Huo and Kim (Chem. Phys. Lett. 319, 576). Ionisation from those cores is left out.", "on_G₀W₀'s_levels": "The same sum, on ωB97X-D3(BJ)'s orbitals in that basis, with their binding energies from PySCF's G₀W₀ (density-fitted, by analytic continuation), and with no level moved. Each estimates a band of the photoelectron spectrum, without spin–orbit coupling, though beyond about 20 eV a real band often breaks up into satellites. Levels that DFT puts deeper than 40 eV only keep DFT's energies, and are marked so. A level's make-up is Löwdin's, in the free atoms' orbitals. Each spin has levels of its own, which only roughly stand for the ion's multiplets.", "dipole_and_polarisability": "ωB97M-V without its VV10 term, in PySCF, with all electrons in x2c-TZVPPall and diffuse functions. The polarisability is the electronic part alone, from the dipole in small static fields."}, "checks_against_measurements": ["On 13 measured peak cross sections of main-group molecules (etchants, CO2 and halides of Si, Ga, Ge and Sn), BEB on Hartree–Fock's levels is off by a mean of 1.54 Å² (20.6%), and it misses the limits that were set beforehand (20% in values, 50% in their differences, and 85% of those with the right sign). Its mean signed error is -9.8%, and its largest is 3.71 Å². Its differences between related molecules are 38% off, and 10 of the 11 that are clearly not zero have the right sign. On those 13, BEB on G₀W₀'s levels is off by 22.7%, and misses the limits too. On 7 more (alcohols, oxides of nitrogen and C2H2), which are too few to judge, the two are off by 12.5% and 20.6%, or 16.1% and 19.5% with a rough value for SiMe4.", "The rates, and the cross sections away from the peak, aren't checked.", "On 240 measured photoelectron bands up to 20 eV, of 50 small closed-shell molecules with no metal (matched in order), G₀W₀ is off by a mean of 0.24 eV (1.6%) and at most 1.0 eV, which passes the limit of 3% that was set beforehand. On 58 measured first bands of closed shells, many with heavy atoms, G₀W₀ is off by a mean of 0.15 eV (1.3%) and at most 0.5 eV, which passes the limit of 3% that was set beforehand. Radicals' aren't checked.", "On 16 measured polarisabilities (of hydrides, halides, three metallocenes and OsO4), ωB97M-V is off by a mean of 0.31 Å³ (3.6%), which passes the limit of 6% that was set beforehand, as do its trends. It had no case like this one, so this counts as unchecked."], "vertical_ionisation_energy_eV": {"ωB97M-V": 6.78, "PBE0-D3(BJ)": 6.84, "r²SCAN-D4": 6.97, "B2GP-PLYP-D3(BJ)": 6.76, "CCSD(T)": 6.79}, "Hartree–Fock_orbitals_[binding_eV,kinetic_eV,electrons]": [[7.1, 16.1, 1, "moved to the ionisation energy"], [10.8, 20.1, 1], [11.2, 19.5, 2], [11.4, 18.9, 1], [14.8, 15.0, 4], [15.3, 15.4, 1], [16.2, 14.9, 1], [24.3, 10.6, 2], [31.1, 351.4, 10], [122.3, 166.8, 6], [178.3, 88.6, 2]], "BEB_cross_section_Å²": {"8 eV": 0.313, "10 eV": 0.791, "12 eV": 1.39, "15 eV": 2.6, "20 eV": 4.9, "30 eV": 7.59, "50 eV": 9.27, "70 eV": 9.3, "100 eV": 8.67, "200 eV": 6.59, "500 eV": 3.87, "1000 eV": 2.39}, "its_peak": {"eV": 60, "Å²": 9.38}, "BEB_rate_coefficient_for_Maxwellian_electrons_m³_per_s": {"kT = 2 eV": {"value": 9.4e-16, "with_the_methods'_highest_and_lowest_ionisation_energies": [8.3e-16, 9.4e-16]}, "kT = 3 eV": {"value": 4.6e-15, "with_the_methods'_highest_and_lowest_ionisation_energies": [4.3e-15, 4.6e-15]}, "kT = 5 eV": {"value": 2.1e-14, "with_the_methods'_highest_and_lowest_ionisation_energies": [2e-14, 2.1e-14]}, "kT = 10 eV": {"value": 8.3e-14, "with_the_methods'_highest_and_lowest_ionisation_energies": [8.1e-14, 8.3e-14]}}, "on_G₀W₀'s_levels": {"G₀W₀_levels_[binding_eV,kinetic_eV,electrons,make-up]": [[6.8, 17.5, 1, "65% Ga 4p"], [10.3, 22.0, 1, "61% H 1s, 35% Ga 4p"], [10.7, 22.2, 1, "63% H 1s, 34% Ga 4p"], [10.8, 20.8, 1, "44% As 4p, 27% H 1s"], [11.1, 20.8, 1, "45% As 4p, 27% H 1s"], [14.2, 15.1, 4, "51% H 1s, 46% As 4p"], [14.4, 16.8, 1, "43% Ga 4s, 33% H 1s"], [14.9, 16.4, 1, "48% Ga 4s, 31% H 1s"], [21.8, 14.7, 2, "59% As 4s, 32% H 1s"], [25.3, 352.1, 10, "99% Ga 3d"], [104.5, 165.7, 6, "100% Ga 3p", "DFT's"], [155.3, 87.9, 2, "99% Ga 3s", "DFT's"]], "BEB_cross_section_Å²": {"8 eV": 0.281, "10 eV": 0.734, "12 eV": 1.45, "15 eV": 2.8, "20 eV": 5.26, "30 eV": 8.16, "50 eV": 9.94, "70 eV": 9.97, "100 eV": 9.3, "200 eV": 7.12, "500 eV": 4.22, "1000 eV": 2.62}, "its_peak": {"eV": 60, "Å²": 10.1}, "BEB_rate_coefficient_for_Maxwellian_electrons_m³_per_s": {"kT = 2 eV": 9.3e-16, "kT = 3 eV": 4.7e-15, "kT = 5 eV": 2.2e-14, "kT = 10 eV": 8.9e-14}, "agreement": "Its first level, at 6.83 eV, is 1% above ωB97M-V's vertical ionisation energy. Its peak is 7% above that on Hartree–Fock's levels, and its rate at kT = 3 eV is 3% above theirs."}, "in_ωB97M-V": {"dipole_moment_D": 3.2, "mean_polarisability_Å³": 12.1}, "atoms_in_ωB97X-D3(BJ)_Å": "Ga 0.000 0.000 0.000; H -0.207 0.728 1.388; H 1.441 -0.313 -0.570; As -0.641 1.941 -1.563; H -2.052 2.440 -1.434; H 0.026 3.290 -1.698; H -0.680 1.605 -3.027", "run_times": ["ωB97X-D3(BJ) relaxations of a neutral species, with its vibrations, and its single points in four functionals and with spin–orbit coupling, and its ions at that structure, its Hartree–Fock orbitals and its dipole in small fields, in PySCF (7 atoms): 459 s on 4 vCPUs (AMD EPYC).", "ωB97X-D3(BJ) single points of a neutral and its cation, with the neutral's Hartree–Fock orbitals and G0W0 levels, in PySCF (7 atoms): 62 s on 4 vCPUs (AMD EPYC)."]}